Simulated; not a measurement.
{"formula": "Na3ReO5", "space_group": "P3_121", "property": "electronic permittivity and Born charges", "method": {"name": "HSE06 perturbation theory, with the ions held, on the structure from r²SCAN", "program": "dft", "known_error": "In our tests of HSE06 on 19 crystals without moments, the electronic permittivity was typically 2% from the measured one, and at worst 35% too low."}, "notes": ["The indices and the reflectance, at normal incidence, hold well below the gap and above the vibrations, and the polarisability is by Clausius and Mossotti's relation. A single permittivity is a mean over directions, and the single index and the reflectance follow from the mean electronic permittivity. The principal indices are listed lowest first, and the birefringence is their spread.", "Tensors have x along a and y in the plane of a and b, and a Born tensor is that of the atom at its site's listed position, with a row for each direction of the field. An element's sites are numbered in the structure's order.", "The structure's stability wasn't tested in HSE06.", "The values leave out spin–orbit coupling.", "The remaining notes are on the crystal's structure and ground state.", "A measured crystal that otherwise matches it is reported with a distortion to a lower symmetry, which the calculated one lacks.", "The gap in r²SCAN is typically 20 to 30% too narrow, by our tests."], "structure": {"cell": {"a": 5.492, "c": 13.563}, "sites": [["Na", "3a", 0.2772, 0, "1/3"], ["Na", "6c", 0.0755, 0.3771, 0.9175], ["Re", "3b", 0.3773, 0, "5/6"], ["O", "3b", 0.7003, 0, "5/6"], ["O", "6c", 0.1605, 0.8372, 0.9405], ["O", "6c", 0.1675, 0.6609, 0.7705]], "relaxed_in": "r²SCAN", "starting_structure": "a measured one from the Crystallography Open Database"}, "values": {"electronic_permittivity": 2.9, "refractive_index": 1.7, "principal_refractive_indices": [1.699, 1.699, 1.711], "birefringence": 0.012, "reflectance_below_the_gap": 0.068, "electronic_polarisability_Å3_per_formula_unit": 10.9, "electronic_permittivity_tensor": [[2.89, 0, 0], [0, 2.89, 0], [0, 0, 2.93]], "born_charges_e": [{"site": "Na1", "mean": 1.29, "tensor": [[1.33, 0, 0], [0, 1.25, 0.11], [0, -0.2, 1.28]]}, {"site": "Na2", "mean": 1.09, "tensor": [[1.06, 0.07, 0.08], [-0.15, 1.11, -0.12], [-0.01, -0.11, 1.1]]}, {"site": "Re", "mean": 4.91, "tensor": [[3.53, 0, 0], [0, 6.0, 0.28], [0, 0.7, 5.21]]}, {"site": "O1", "mean": -1.46, "tensor": [[-2.8, 0, 0], [0, -0.88, -0.13], [0, -0.18, -0.7]]}, {"site": "O2", "mean": -1.63, "tensor": [[-1.05, -0.32, 0.56], [-0.52, -1.51, 0.81], [0.79, 0.61, -2.33]]}, {"site": "O3", "mean": -1.83, "tensor": [[-1.02, -0.2, -0.09], [-0.29, -2.8, -0.74], [-0.22, -0.87, -1.67]]}]}, "ground_state": {"method": "r²SCAN", "program": "dft", "energy_above_hull_meV_per_atom": 0, "magnetic_order": "none"}, "notes_on_the_results": {"notes": ["The remaining notes are on the crystal's structure and ground state.", "The crystal's relaxation began in space group P3_1 with 27 atoms in the primitive cell, and ended within 0.03 Å of the higher symmetry of space group P3_121."]}, "run_times": {"this_property": ["HSE06 single point (27 atoms, 12 k-points): 22 s on 16 vCPUs (AMD EPYC).", "HSE06 DFPT permittivity and Born charges with their ground state (27 atoms, 12 k-points, further k-points of its own for the field's response): 88 s on 16 vCPUs (AMD EPYC).", "Together these used 29 vCPU-minutes."]}}